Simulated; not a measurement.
{"material": "amorphous BScO₃ on 4H-SiC", "family": "amorphous insulators on GaN and silicon carbide", "design": {"channel": "4H-SiC", "host": "Sc", "guest": "B", "share": 0.5, "nitrogen": 0}, "what": "one periodic stack of amorphous BScO₃ and 4H-SiC(0001), with two interfaces", "formula": "Sc22B22C120H24O78Si120", "method": "Quenched from the melt with the learned potential PET-MAD, and partly relaxed in r²SCAN with the channel's inner planes held. The barriers use this stack's line-up, HSE06 edges for the channel, and dielectric-dependent PBE0 edges for the vibrating glass. The channel is two mirrored halves, whose backs are capped with hydrogen and face each other across a gap.", "check_against_measurements": {"summary": "Barriers for holes were compared with 18 photoemission values from three groups, mostly of simple oxides on GaN. A change of insulator within one group's values was 0.63 eV off, against 1.03 eV for predicting no change, but among the metal oxides alone it was hardly better than predicting no change. Barriers for electrons failed the same check (1.6 eV off, no better than no change), and oxynitrides, the interface's own dipole and the other properties are unchecked.", "properties": {"barrier for holes": {"bar": "missed, with an error in a change of 0.63 eV, where 0.5 was allowed and predicting no change gives 1.03", "least_change_taken_as_resolved": "0.65 eV"}}, "failed": {"barrier for electrons": "an error in a change of 1.63 eV, against a bar of 0.50 and 1.60 for predicting no change"}}, "known_limit": "Against 12 measured cases on GaN and SiC, ten of this method's conduction edges were within about 0.8 eV, as often high as low. MgO's was about 3 eV too low, and that of an oxide of Al and Ti 1.5 eV too high. So a change in the barrier for electrons between insulators was no better than predicting none.", "caveats": ["By our own rule, a cell is partly crystallised if its cations' strongest Bragg peak is over half a perfect crystal's. Glassy ones have 0.15 to 0.4 of it, and some lie between.", "The hybrid's gaps of these glasses can miss those of real films by about 2 eV either way. Silica's is 9.9 eV against a measured 8.9 (Afanas'ev and Stesmans, 2000), and MgO's barriers on GaN are 2.3 eV for holes and 0.1 for electrons, against a measured 1.2 and 2.8 (Supardan and colleagues, 2019)."], "quench_ps": 13.8, "partly_crystallised": false, "strongest_bragg_peak_of_the_cations": 0.176, "barriers_ev": {"electrons": 1.854, "holes": 2.499}, "r2scan_gap_at_one_k_point_ev": 3.066, "largest_force_left_ev_angstrom": 0.05, "structure_from_learned_potential": {"lattice_angstrom": [[9.228, 5.328, 0.0], [-9.228, 5.328, 0.0], [0.0, 0.0, 47.126]], "sites_fractional": [["Si", 0.9994, 0.5045, 0.5804], ["Si", 0.1684, 0.8333, 0.5789], ["Si", 0.9992, 0.0017, 0.5822], ["Si", 0.1705, 0.3382, 0.5804], ["Si", 0.3303, 0.662, 0.5805], ["Si", 0.3324, 0.165, 0.5813], ["Si", 0.498, 0.4942, 0.5827], ["Si", 0.6663, 0.8327, 0.5815], ["Si", 0.4977, 0.0013, 0.5819], ["Si", 0.6678, 0.3349, 0.5833], ["Si", 0.8355, 0.668, 0.5815], ["Si", 0.8323, 0.1704, 0.584], ["C", 0.1673, 0.6659, 0.5666], ["C", 0.3343, 0.0012, 0.5672], ["C", 0.1662, 0.1683, 0.5687], ["C", 0.3366, 0.5004, 0.5672], ["C", 0.4982, 0.8328, 0.5693], ["C", 0.5003, 0.3311, 0.5685], ["C", 0.6654, 0.665, 0.5692], ["C", 0.8324, 0.0026, 0.5694], ["C", 0.6666, 0.1674, 0.5693], ["C", 0.8317, 0.5003, 0.5677], ["C", 0.0002, 0.8358, 0.568], ["C", 0.9996, 0.3342, 0.5692], ["Si", 0.1666, 0.6662, 0.5274], ["Si", 0.3341, 0.0008, 0.5277], ["Si", 0.1665, 0.1669, 0.5282], ["Si", 0.3343, 0.5, 0.5277], ["Si", 0.4996, 0.8333, 0.5284], ["Si", 0.5004, 0.333, 0.5285], ["Si", 0.6661, 0.666, 0.5286], ["Si", 0.8332, 0.0009, 0.5287], ["Si", 0.6668, 0.1671, 0.5288], ["Si", 0.8326, 0.4998, 0.5281], ["Si", 0.9996, 0.8338, 0.528], ["Si", 0.9993, 0.333, 0.5285], ["C", 0.1667, 0.5, 0.5148], ["C", 0.3333, 0.8333, 0.5148], ["C", 0.1667, 1.0, 0.5148], ["C", 0.3333, 0.3333, 0.5148], ["C", 0.5, 0.6667, 0.5148], ["C", 0.5, 0.1667, 0.5148], ["C", 0.6667, 0.5, 0.5148], ["C", 0.8333, 0.8333, 0.5148], ["C", 0.6667, 1.0, 0.5148], ["C", 0.8333, 0.3333, 0.5148], ["C", 0.0, 0.6667, 0.5148], ["C", 0.0, 0.1667, 0.5148], ["Si", 0.1667, 0.5, 0.4746], ["Si", 0.3333, 0.8333, 0.4746], ["Si", 0.1667, 1.0, 0.4746], ["Si", 0.3333, 0.3333, 0.4746], ["Si", 0.5, 0.6667, 0.4746], ["Si", 0.5, 0.1667, 0.4746], ["Si", 0.6667, 0.5, 0.4746], ["Si", 0.8333, 0.8333, 0.4746], ["Si", 0.6667, 1.0, 0.4746], ["Si", 0.8333, 0.3333, 0.4746], ["Si", 0.0, 0.6667, 0.4746], ["Si", 0.0, 0.1667, 0.4746], ["C", 0.1667, 0.6667, 0.4613], ["C", 0.3333, 0.0, 0.4613], ["C", 0.1667, 0.1667, 0.4613], ["C", 0.3333, 0.5, 0.4613], ["C", 0.5, 0.8333, 0.4613], ["C", 0.5, 0.3333, 0.4613], ["C", 0.6667, 0.6667, 0.4613], ["C", 0.8333, 0.0, 0.4613], ["C", 0.6667, 0.1667, 0.4613], ["C", 0.8333, 0.5, 0.4613], ["C", 0.0, 0.8333, 0.4613], ["C", 0.0, 0.3333, 0.4613], ["Si", 0.1667, 0.6667, 0.4212], ["Si", 0.3333, 0.0, 0.4212], ["Si", 0.1667, 0.1667, 0.4212], ["Si", 0.3333, 0.5, 0.4212], ["Si", 0.5, 0.8333, 0.4212], ["Si", 0.5, 0.3333, 0.4212], ["Si", 0.6667, 0.6667, 0.4212], ["Si", 0.8333, 0.0, 0.4212], ["Si", 0.6667, 0.1667, 0.4212], ["Si", 0.8333, 0.5, 0.4212], ["Si", 0.0, 0.8333, 0.4212], ["Si", 0.0, 0.3333, 0.4212], ["C", 1.0, 0.5, 0.408], ["C", 0.1667, 0.8333, 0.408], ["C", 0.0, 0.0, 0.408], ["C", 0.1667, 0.3333, 0.408], ["C", 0.3333, 0.6667, 0.408], ["C", 0.3333, 0.1667, 0.408], ["C", 0.5, 0.5, 0.408], ["C", 0.6667, 0.8333, 0.408], ["C", 0.5, 1.0, 0.408], ["C", 0.6667, 0.3333, 0.408], ["C", 0.8333, 0.6667, 0.408], ["C", 0.8333, 0.1667, 0.408], ["Si", 1.0, 0.5, 0.3678], ["Si", 0.1667, 0.8333, 0.3678], ["Si", 0.0, 0.0, 0.3678], ["Si", 0.1667, 0.3333, 0.3678], ["Si", 0.3333, 0.6667, 0.3678], ["Si", 0.3333, 0.1667, 0.3678], ["Si", 0.5, 0.5, 0.3678], ["Si", 0.6667, 0.8333, 0.3678], ["Si", 0.5, 1.0, 0.3678], ["Si", 0.6667, 0.3333, 0.3678], ["Si", 0.8333, 0.6667, 0.3678], ["Si", 0.8333, 0.1667, 0.3678], ["C", 0.1667, 0.6667, 0.3544], ["C", 0.3333, 0.0, 0.3544], ["C", 0.1667, 0.1667, 0.3544], ["C", 0.3333, 0.5, 0.3544], ["C", 0.5, 0.8333, 0.3544], ["C", 0.5, 0.3333, 0.3544], ["C", 0.6667, 0.6667, 0.3544], ["C", 0.8333, 0.0, 0.3544], ["C", 0.6667, 0.1667, 0.3544], ["C", 0.8333, 0.5, 0.3544], ["C", 0.0, 0.8333, 0.3544], ["C", 0.0, 0.3333, 0.3544], ["H", 0.1667, 0.6667, 0.3317], ["H", 0.3333, 0.0, 0.3317], ["H", 0.1667, 0.1667, 0.3317], ["H", 0.3333, 0.5, 0.3317], ["H", 0.5, 0.8333, 0.3317], ["H", 0.5, 0.3333, 0.3317], ["H", 0.6667, 0.6667, 0.3317], ["H", 0.8333, 0.0, 0.3317], ["H", 0.6667, 0.1667, 0.3317], ["H", 0.8333, 0.5, 0.3317], ["H", 0.0, 0.8333, 0.3317], ["H", 0.0, 0.3333, 0.3317], ["Si", 0.0057, 0.506, 0.0001], ["Si", 0.169, 0.838, 0.999], ["Si", 0.9995, 0.9995, 0.9997], ["Si", 0.1578, 0.3284, 0.0005], ["Si", 0.3274, 0.6662, 0.9997], ["Si", 0.3342, 0.1703, 0.9996], ["Si", 0.5042, 0.5067, 0.0005], ["Si", 0.6642, 0.8281, 0.9995], ["Si", 0.5013, 0.0038, 0.9994], ["Si", 0.6713, 0.3357, 0.9997], ["Si", 0.8373, 0.6695, 0.9993], ["Si", 0.8339, 0.1692, 0.0022], ["C", 0.1675, 0.6722, 0.0139], ["C", 0.335, 0.0038, 0.0127], ["C", 0.1664, 0.167, 0.013], ["C", 0.3298, 0.4982, 0.012], ["C", 0.4983, 0.8331, 0.0118], ["C", 0.5018, 0.3367, 0.0122], ["C", 0.6701, 0.6685, 0.0142], ["C", 0.8313, 0.9988, 0.0126], ["C", 0.6668, 0.1669, 0.0138], ["C", 0.8368, 0.5027, 0.0127], ["C", 0.0027, 0.8358, 0.0133], ["C", 0.9988, 0.336, 0.0145], ["Si", 0.1666, 0.668, 0.0535], ["Si", 0.3333, 0.0004, 0.0531], ["Si", 0.1668, 0.1665, 0.0533], ["Si", 0.3324, 0.4995, 0.053], ["Si", 0.4995, 0.8332, 0.0528], ["Si", 0.5003, 0.3339, 0.053], ["Si", 0.6677, 0.6672, 0.0537], ["Si", 0.8327, 0.999, 0.0532], ["Si", 0.6665, 0.1666, 0.0537], ["Si", 0.8342, 0.5007, 0.0531], ["Si", 0.0006, 0.8336, 0.0532], ["Si", 0.9999, 0.3342, 0.0541], ["C", 0.1667, 0.5, 0.0667], ["C", 0.3333, 0.8333, 0.0667], ["C", 0.1667, 1.0, 0.0667], ["C", 0.3333, 0.3333, 0.0667], ["C", 0.5, 0.6667, 0.0667], ["C", 0.5, 0.1667, 0.0667], ["C", 0.6667, 0.5, 0.0667], ["C", 0.8333, 0.8333, 0.0667], ["C", 0.6667, 1.0, 0.0667], ["C", 0.8333, 0.3333, 0.0667], ["C", 0.0, 0.6667, 0.0667], ["C", 0.0, 0.1667, 0.0667], ["Si", 0.1667, 0.5, 0.1069], ["Si", 0.3333, 0.8333, 0.1069], ["Si", 0.1667, 1.0, 0.1069], ["Si", 0.3333, 0.3333, 0.1069], ["Si", 0.5, 0.6667, 0.1069], ["Si", 0.5, 0.1667, 0.1069], ["Si", 0.6667, 0.5, 0.1069], ["Si", 0.8333, 0.8333, 0.1069], ["Si", 0.6667, 1.0, 0.1069], ["Si", 0.8333, 0.3333, 0.1069], ["Si", 0.0, 0.6667, 0.1069], ["Si", 0.0, 0.1667, 0.1069], ["C", 0.1667, 0.6667, 0.1202], ["C", 0.3333, 0.0, 0.1202], ["C", 0.1667, 0.1667, 0.1202], ["C", 0.3333, 0.5, 0.1202], ["C", 0.5, 0.8333, 0.1202], ["C", 0.5, 0.3333, 0.1202], ["C", 0.6667, 0.6667, 0.1202], ["C", 0.8333, 0.0, 0.1202], ["C", 0.6667, 0.1667, 0.1202], ["C", 0.8333, 0.5, 0.1202], ["C", 0.0, 0.8333, 0.1202], ["C", 0.0, 0.3333, 0.1202], ["Si", 0.1667, 0.6667, 0.1603], ["Si", 0.3333, 0.0, 0.1603], ["Si", 0.1667, 0.1667, 0.1603], ["Si", 0.3333, 0.5, 0.1603], ["Si", 0.5, 0.8333, 0.1603], ["Si", 0.5, 0.3333, 0.1603], ["Si", 0.6667, 0.6667, 0.1603], ["Si", 0.8333, 0.0, 0.1603], ["Si", 0.6667, 0.1667, 0.1603], ["Si", 0.8333, 0.5, 0.1603], ["Si", 0.0, 0.8333, 0.1603], ["Si", 0.0, 0.3333, 0.1603], ["C", 1.0, 0.5, 0.1735], ["C", 0.1667, 0.8333, 0.1735], ["C", 0.0, 0.0, 0.1735], ["C", 0.1667, 0.3333, 0.1735], ["C", 0.3333, 0.6667, 0.1735], ["C", 0.3333, 0.1667, 0.1735], ["C", 0.5, 0.5, 0.1735], ["C", 0.6667, 0.8333, 0.1735], ["C", 0.5, 1.0, 0.1735], ["C", 0.6667, 0.3333, 0.1735], ["C", 0.8333, 0.6667, 0.1735], ["C", 0.8333, 0.1667, 0.1735], ["Si", 1.0, 0.5, 0.2137], ["Si", 0.1667, 0.8333, 0.2137], ["Si", 0.0, 0.0, 0.2137], ["Si", 0.1667, 0.3333, 0.2137], ["Si", 0.3333, 0.6667, 0.2137], ["Si", 0.3333, 0.1667, 0.2137], ["Si", 0.5, 0.5, 0.2137], ["Si", 0.6667, 0.8333, 0.2137], ["Si", 0.5, 1.0, 0.2137], ["Si", 0.6667, 0.3333, 0.2137], ["Si", 0.8333, 0.6667, 0.2137], ["Si", 0.8333, 0.1667, 0.2137], ["C", 0.1667, 0.6667, 0.2271], ["C", 0.3333, 0.0, 0.2271], ["C", 0.1667, 0.1667, 0.2271], ["C", 0.3333, 0.5, 0.2271], ["C", 0.5, 0.8333, 0.2271], ["C", 0.5, 0.3333, 0.2271], ["C", 0.6667, 0.6667, 0.2271], ["C", 0.8333, 0.0, 0.2271], ["C", 0.6667, 0.1667, 0.2271], ["C", 0.8333, 0.5, 0.2271], ["C", 0.0, 0.8333, 0.2271], ["C", 0.0, 0.3333, 0.2271], ["H", 0.1667, 0.6667, 0.2498], ["H", 0.3333, 0.0, 0.2498], ["H", 0.1667, 0.1667, 0.2498], ["H", 0.3333, 0.5, 0.2498], ["H", 0.5, 0.8333, 0.2498], ["H", 0.5, 0.3333, 0.2498], ["H", 0.6667, 0.6667, 0.2498], ["H", 0.8333, 0.0, 0.2498], ["H", 0.6667, 0.1667, 0.2498], ["H", 0.8333, 0.5, 0.2498], ["H", 0.0, 0.8333, 0.2498], ["H", 0.0, 0.3333, 0.2498], ["Sc", 0.9114, 0.3796, 0.6478], ["O", 0.8066, 0.2638, 0.7283], ["O", 0.3289, 0.332, 0.9283], ["O", 0.7398, 0.1571, 0.7734], ["Sc", 0.6481, 0.0585, 0.6465], ["O", 0.3475, 0.14, 0.67], ["O", 0.1716, 0.5279, 0.9242], ["O", 0.8477, 0.1799, 0.9663], ["O", 0.9717, 0.2202, 0.9237], ["O", 0.5665, 0.0965, 0.8585], ["Sc", 0.1238, 0.8524, 0.7435], ["B", 0.0557, 0.0212, 0.643], ["O", 0.3993, 0.5342, 0.804], ["O", 0.5114, 0.0126, 0.9077], ["Sc", 0.3483, 0.9847, 0.9345], ["O", 0.861, 0.1754, 0.8144], ["B", 0.8992, 0.9397, 0.7199], ["O", 0.1913, 0.3679, 0.6155], ["B", 0.2168, 0.5013, 0.6277], ["O", 0.5062, 0.0185, 0.9645], ["O", 0.4892, 0.0031, 0.6171], ["O", 0.9314, 0.0791, 0.7282], ["O", 0.2339, 0.5108, 0.7371], ["B", 0.577, 0.2994, 0.9023], ["O", 0.0734, 0.9111, 0.6532], ["B", 0.5969, 0.6634, 0.9516], ["O", 0.6774, 0.3452, 0.618], ["O", 0.6666, 0.8432, 0.6162], ["O", 0.1729, 0.1798, 0.7442], ["O", 0.6827, 0.3277, 0.966], ["Sc", 0.3059, 0.9784, 0.6429], ["O", 0.997, 0.207, 0.7719], ["B", 0.3253, 0.9639, 0.7984], ["O", 0.5198, 0.4177, 0.6727], ["Sc", 0.1979, 0.3745, 0.9065], ["Sc", 0.3307, 0.3003, 0.6466], ["O", 0.1132, 0.3009, 0.9661], ["O", 0.2868, 0.3575, 0.689], ["O", 0.6499, 0.649, 0.7677], ["B", 0.0368, 0.1578, 0.7487], ["O", 0.2444, 0.9813, 0.7771], ["O", 0.4903, 0.4719, 0.6172], ["O", 0.1798, 0.704, 0.7402], ["B", 0.9825, 0.2335, 0.9523], ["O", 0.3907, 0.7113, 0.7628], ["O", 0.3094, 0.6323, 0.6153], ["Sc", 0.4361, 0.1806, 0.8467], ["O", 0.8448, 0.8445, 0.9109], ["O", 0.7169, 0.2136, 0.6794], ["O", 0.6725, 0.6967, 0.656], ["B", 0.8749, 0.1831, 0.7864], ["O", 0.8498, 0.6818, 0.9651], ["B", 0.6828, 0.8161, 0.6438], ["O", 0.1715, 0.972, 0.9128], ["O", 0.5847, 0.8759, 0.8161], ["Sc", 0.9926, 0.8474, 0.942], ["O", 0.9973, 0.9989, 0.9652], ["Sc", 0.6447, 0.0725, 0.8189], ["Sc", 0.1954, 0.4812, 0.6948], ["B", 0.4436, 0.4076, 0.6992], ["O", 0.1767, 0.829, 0.6129], ["O", 0.6747, 0.6918, 0.8753], ["O", 0.321, 0.153, 0.6159], ["O", 0.014, 0.9188, 0.7141], ["Sc", 0.4965, 0.5038, 0.8655], ["O", 0.4178, 0.3583, 0.7786], ["B", 0.1688, 0.5644, 0.9509], ["O", 0.9669, 0.3468, 0.6895], ["O", 0.101, 0.126, 0.8877], ["O", 0.4548, 0.372, 0.8292], ["O", 0.5224, 0.5345, 0.9662], ["B", 0.7086, 0.7293, 0.9023], ["O", 0.6883, 0.9149, 0.6635], ["B", 0.83, 0.2726, 0.6999], ["O", 0.3817, 0.7097, 0.6883], ["Sc", 0.4839, 0.1406, 0.7004], ["O", 0.4494, 0.095, 0.8071], ["O", 0.0365, 0.5147, 0.9656], ["O", 0.9928, 0.0104, 0.6166], ["Sc", 0.5956, 0.7345, 0.6938], ["O", 0.3336, 0.1683, 0.9642], ["B", 0.1781, 0.0535, 0.8885], ["O", 0.8431, 0.6696, 0.616], ["B", 0.6991, 0.1917, 0.748], ["O", 0.6068, 0.6509, 0.923], ["B", 0.3785, 0.2546, 0.9396], ["O", 0.4365, 0.295, 0.7177], ["O", 0.4558, 0.9583, 0.6739], ["O", 0.2924, 0.0198, 0.7215], ["B", 0.4215, 0.4182, 0.8049], ["O", 0.4741, 0.2198, 0.9251], ["Sc", 0.6789, 0.1892, 0.9393], ["O", 0.3127, 0.4743, 0.8741], ["O", 0.9189, 0.7541, 0.7629], ["B", 0.3484, 0.808, 0.6769], ["B", 0.7844, 0.7044, 0.7646], ["O", 0.8628, 0.5258, 0.6615], ["O", 0.0047, 0.5192, 0.6148], ["B", 0.5986, 0.0499, 0.8837], ["Sc", 0.3998, 0.7295, 0.8059], ["O", 0.153, 0.4866, 0.653], ["O", 0.5281, 0.3391, 0.8795], ["O", 0.2175, 0.7765, 0.6663], ["O", 0.7065, 0.3127, 0.9059], ["O", 0.5607, 0.1586, 0.7431], ["Sc", 0.3716, 0.177, 0.7565], ["O", 0.2914, 0.8342, 0.809], ["O", 0.301, 0.653, 0.9652], ["O", 0.6497, 0.7978, 0.9646], ["O", 0.8245, 0.1835, 0.6195], ["O", 0.7236, 0.0446, 0.8849], ["Sc", 0.0199, 0.7032, 0.6424], ["Sc", 0.4334, 0.5377, 0.7566], ["Sc", 0.1877, 0.1188, 0.7004], ["O", 0.4968, 0.5442, 0.7145], ["O", 0.2612, 0.0599, 0.8663], ["O", 0.1077, 0.144, 0.6588], ["Sc", 0.6779, 0.5088, 0.6431], ["B", 0.2627, 0.6465, 0.7469], ["O", 0.7595, 0.8369, 0.718], ["Sc", 0.8945, 0.0443, 0.8979], ["O", 0.1757, 0.8504, 0.9636]]}, "structure_after_r2scan": {"lattice_angstrom": [[9.228, 5.328, 0.0], [-9.228, 5.328, 0.0], [0.0, 0.0, 47.126]], "sites_fractional": [["Si", 0.9993, 0.5028, 0.5804], ["Si", 0.168, 0.8314, 0.5789], ["Si", 0.9992, 0.9999, 0.5822], ["Si", 0.17, 0.3366, 0.5802], ["Si", 0.3299, 0.6605, 0.5805], ["Si", 0.3318, 0.1633, 0.5812], ["Si", 0.4974, 0.4925, 0.5826], ["Si", 0.666, 0.8323, 0.5817], ["Si", 0.4975, 0.9998, 0.5817], ["Si", 0.6676, 0.3334, 0.583], ["Si", 0.8358, 0.6667, 0.5816], ["Si", 0.8321, 0.1686, 0.5837], ["C", 0.1671, 0.6647, 0.5667], ["C", 0.3338, 0.9997, 0.5673], ["C", 0.1658, 0.1669, 0.5688], ["C", 0.3364, 0.4992, 0.5672], ["C", 0.4981, 0.8314, 0.5694], ["C", 0.4998, 0.3297, 0.5685], ["C", 0.6654, 0.6646, 0.5697], ["C", 0.8325, 0.0009, 0.5695], ["C", 0.6664, 0.1659, 0.5692], ["C", 0.8319, 0.4992, 0.5677], ["C", 0.0003, 0.8346, 0.5681], ["C", 0.9994, 0.3329, 0.5691], ["Si", 0.1666, 0.666, 0.5274], ["Si", 0.334, 0.0005, 0.5277], ["Si", 0.1665, 0.1667, 0.5283], ["Si", 0.3343, 0.4998, 0.5277], ["Si", 0.4994, 0.8329, 0.5284], ["Si", 0.5002, 0.3326, 0.5285], ["Si", 0.6661, 0.6659, 0.5287], ["Si", 0.8332, 0.0006, 0.5287], ["Si", 0.6667, 0.1668, 0.5287], ["Si", 0.8326, 0.4996, 0.5281], ["Si", 0.9996, 0.8335, 0.5281], ["Si", 0.9992, 0.3327, 0.5284], ["C", 0.1667, 0.5, 0.5148], ["C", 0.3333, 0.8333, 0.5148], ["C", 0.1667, 1.0, 0.5148], ["C", 0.3333, 0.3333, 0.5148], ["C", 0.5, 0.6667, 0.5148], ["C", 0.5, 0.1667, 0.5148], ["C", 0.6667, 0.5, 0.5148], ["C", 0.8333, 0.8333, 0.5148], ["C", 0.6667, 1.0, 0.5148], ["C", 0.8333, 0.3333, 0.5148], ["C", 0.0, 0.6667, 0.5148], ["C", 0.0, 0.1667, 0.5148], ["Si", 0.1667, 0.5, 0.4746], ["Si", 0.3333, 0.8333, 0.4746], ["Si", 0.1667, 1.0, 0.4746], ["Si", 0.3333, 0.3333, 0.4746], ["Si", 0.5, 0.6667, 0.4746], ["Si", 0.5, 0.1667, 0.4746], ["Si", 0.6667, 0.5, 0.4746], ["Si", 0.8333, 0.8333, 0.4746], ["Si", 0.6667, 1.0, 0.4746], ["Si", 0.8333, 0.3333, 0.4746], ["Si", 0.0, 0.6667, 0.4746], ["Si", 0.0, 0.1667, 0.4746], ["C", 0.1667, 0.6667, 0.4613], ["C", 0.3333, 0.0, 0.4613], ["C", 0.1667, 0.1667, 0.4613], ["C", 0.3333, 0.5, 0.4613], ["C", 0.5, 0.8333, 0.4613], ["C", 0.5, 0.3333, 0.4613], ["C", 0.6667, 0.6667, 0.4613], ["C", 0.8333, 0.0, 0.4613], ["C", 0.6667, 0.1667, 0.4613], ["C", 0.8333, 0.5, 0.4613], ["C", 0.0, 0.8333, 0.4613], ["C", 0.0, 0.3333, 0.4613], ["Si", 0.1667, 0.6667, 0.4212], ["Si", 0.3333, 0.0, 0.4212], ["Si", 0.1667, 0.1667, 0.4212], ["Si", 0.3333, 0.5, 0.4212], ["Si", 0.5, 0.8333, 0.4212], ["Si", 0.5, 0.3333, 0.4212], ["Si", 0.6667, 0.6667, 0.4212], ["Si", 0.8333, 0.0, 0.4212], ["Si", 0.6667, 0.1667, 0.4212], ["Si", 0.8333, 0.5, 0.4212], ["Si", 0.0, 0.8333, 0.4212], ["Si", 0.0, 0.3333, 0.4212], ["C", 1.0, 0.5, 0.408], ["C", 0.1667, 0.8333, 0.408], ["C", 0.0, 0.0, 0.408], ["C", 0.1667, 0.3333, 0.408], ["C", 0.3333, 0.6667, 0.408], ["C", 0.3333, 0.1667, 0.408], ["C", 0.5, 0.5, 0.408], ["C", 0.6667, 0.8333, 0.408], ["C", 0.5, 1.0, 0.408], ["C", 0.6667, 0.3333, 0.408], ["C", 0.8333, 0.6667, 0.408], ["C", 0.8333, 0.1667, 0.408], ["Si", 1.0, 0.5, 0.3678], ["Si", 0.1667, 0.8333, 0.3678], ["Si", 0.0, 0.0, 0.3678], ["Si", 0.1667, 0.3333, 0.3678], ["Si", 0.3333, 0.6667, 0.3678], ["Si", 0.3333, 0.1667, 0.3678], ["Si", 0.5, 0.5, 0.3678], ["Si", 0.6667, 0.8333, 0.3678], ["Si", 0.5, 1.0, 0.3678], ["Si", 0.6667, 0.3333, 0.3678], ["Si", 0.8333, 0.6667, 0.3678], ["Si", 0.8333, 0.1667, 0.3678], ["C", 0.1667, 0.6667, 0.3544], ["C", 0.3333, 0.0, 0.3544], ["C", 0.1667, 0.1667, 0.3544], ["C", 0.3333, 0.5, 0.3544], ["C", 0.5, 0.8333, 0.3544], ["C", 0.5, 0.3333, 0.3544], ["C", 0.6667, 0.6667, 0.3544], ["C", 0.8333, 0.0, 0.3544], ["C", 0.6667, 0.1667, 0.3544], ["C", 0.8333, 0.5, 0.3544], ["C", 0.0, 0.8333, 0.3544], ["C", 0.0, 0.3333, 0.3544], ["H", 0.1667, 0.6667, 0.3317], ["H", 0.3333, 0.0, 0.3317], ["H", 0.1667, 0.1667, 0.3317], ["H", 0.3333, 0.5, 0.3317], ["H", 0.5, 0.8333, 0.3317], ["H", 0.5, 0.3333, 0.3317], ["H", 0.6667, 0.6667, 0.3317], ["H", 0.8333, 0.0, 0.3317], ["H", 0.6667, 0.1667, 0.3317], ["H", 0.8333, 0.5, 0.3317], ["H", 0.0, 0.8333, 0.3317], ["H", 0.0, 0.3333, 0.3317], ["Si", 0.005, 0.5043, 0.0001], ["Si", 0.168, 0.8363, 0.9992], ["Si", 0.9988, 0.9983, 0.9996], ["Si", 0.1576, 0.3274, 0.0006], ["Si", 0.3271, 0.6648, 0.9998], ["Si", 0.3337, 0.169, 0.9997], ["Si", 0.5034, 0.5055, 0.0006], ["Si", 0.6634, 0.8268, 0.9997], ["Si", 0.5008, 0.0024, 0.9996], ["Si", 0.6708, 0.3349, 0.9996], ["Si", 0.8361, 0.668, 0.9994], ["Si", 0.8336, 0.1679, 0.0023], ["C", 0.1671, 0.6708, 0.0139], ["C", 0.3345, 0.0027, 0.0127], ["C", 0.1661, 0.1659, 0.013], ["C", 0.3295, 0.4972, 0.0121], ["C", 0.4979, 0.8321, 0.0119], ["C", 0.5013, 0.3356, 0.0122], ["C", 0.6694, 0.6673, 0.0144], ["C", 0.8307, 0.9978, 0.0126], ["C", 0.6666, 0.1662, 0.0137], ["C", 0.8363, 0.5016, 0.0127], ["C", 0.0018, 0.8347, 0.0133], ["C", 0.9984, 0.3348, 0.0146], ["Si", 0.1664, 0.6678, 0.0535], ["Si", 0.3332, 0.0002, 0.0531], ["Si", 0.1667, 0.1663, 0.0533], ["Si", 0.3322, 0.4991, 0.053], ["Si", 0.4993, 0.833, 0.0528], ["Si", 0.5003, 0.3338, 0.053], ["Si", 0.6677, 0.6669, 0.0537], ["Si", 0.8325, 0.9987, 0.0532], ["Si", 0.6665, 0.1664, 0.0536], ["Si", 0.8341, 0.5005, 0.053], ["Si", 0.0005, 0.8334, 0.0532], ["Si", 0.9997, 0.334, 0.054], ["C", 0.1667, 0.5, 0.0667], ["C", 0.3333, 0.8333, 0.0667], ["C", 0.1667, 1.0, 0.0667], ["C", 0.3333, 0.3333, 0.0667], ["C", 0.5, 0.6667, 0.0667], ["C", 0.5, 0.1667, 0.0667], ["C", 0.6667, 0.5, 0.0667], ["C", 0.8333, 0.8333, 0.0667], ["C", 0.6667, 1.0, 0.0667], ["C", 0.8333, 0.3333, 0.0667], ["C", 0.0, 0.6667, 0.0667], ["C", 0.0, 0.1667, 0.0667], ["Si", 0.1667, 0.5, 0.1069], ["Si", 0.3333, 0.8333, 0.1069], ["Si", 0.1667, 1.0, 0.1069], ["Si", 0.3333, 0.3333, 0.1069], ["Si", 0.5, 0.6667, 0.1069], ["Si", 0.5, 0.1667, 0.1069], ["Si", 0.6667, 0.5, 0.1069], ["Si", 0.8333, 0.8333, 0.1069], ["Si", 0.6667, 1.0, 0.1069], ["Si", 0.8333, 0.3333, 0.1069], ["Si", 0.0, 0.6667, 0.1069], ["Si", 0.0, 0.1667, 0.1069], ["C", 0.1667, 0.6667, 0.1202], ["C", 0.3333, 0.0, 0.1202], ["C", 0.1667, 0.1667, 0.1202], ["C", 0.3333, 0.5, 0.1202], ["C", 0.5, 0.8333, 0.1202], ["C", 0.5, 0.3333, 0.1202], ["C", 0.6667, 0.6667, 0.1202], ["C", 0.8333, 0.0, 0.1202], ["C", 0.6667, 0.1667, 0.1202], ["C", 0.8333, 0.5, 0.1202], ["C", 0.0, 0.8333, 0.1202], ["C", 0.0, 0.3333, 0.1202], ["Si", 0.1667, 0.6667, 0.1603], ["Si", 0.3333, 0.0, 0.1603], ["Si", 0.1667, 0.1667, 0.1603], ["Si", 0.3333, 0.5, 0.1603], ["Si", 0.5, 0.8333, 0.1603], ["Si", 0.5, 0.3333, 0.1603], ["Si", 0.6667, 0.6667, 0.1603], ["Si", 0.8333, 0.0, 0.1603], ["Si", 0.6667, 0.1667, 0.1603], ["Si", 0.8333, 0.5, 0.1603], ["Si", 0.0, 0.8333, 0.1603], ["Si", 0.0, 0.3333, 0.1603], ["C", 1.0, 0.5, 0.1735], ["C", 0.1667, 0.8333, 0.1735], ["C", 0.0, 0.0, 0.1735], ["C", 0.1667, 0.3333, 0.1735], ["C", 0.3333, 0.6667, 0.1735], ["C", 0.3333, 0.1667, 0.1735], ["C", 0.5, 0.5, 0.1735], ["C", 0.6667, 0.8333, 0.1735], ["C", 0.5, 1.0, 0.1735], ["C", 0.6667, 0.3333, 0.1735], ["C", 0.8333, 0.6667, 0.1735], ["C", 0.8333, 0.1667, 0.1735], ["Si", 1.0, 0.5, 0.2137], ["Si", 0.1667, 0.8333, 0.2137], ["Si", 0.0, 0.0, 0.2137], ["Si", 0.1667, 0.3333, 0.2137], ["Si", 0.3333, 0.6667, 0.2137], ["Si", 0.3333, 0.1667, 0.2137], ["Si", 0.5, 0.5, 0.2137], ["Si", 0.6667, 0.8333, 0.2137], ["Si", 0.5, 1.0, 0.2137], ["Si", 0.6667, 0.3333, 0.2137], ["Si", 0.8333, 0.6667, 0.2137], ["Si", 0.8333, 0.1667, 0.2137], ["C", 0.1667, 0.6667, 0.2271], ["C", 0.3333, 0.0, 0.2271], ["C", 0.1667, 0.1667, 0.2271], ["C", 0.3333, 0.5, 0.2271], ["C", 0.5, 0.8333, 0.2271], ["C", 0.5, 0.3333, 0.2271], ["C", 0.6667, 0.6667, 0.2271], ["C", 0.8333, 0.0, 0.2271], ["C", 0.6667, 0.1667, 0.2271], ["C", 0.8333, 0.5, 0.2271], ["C", 0.0, 0.8333, 0.2271], ["C", 0.0, 0.3333, 0.2271], ["H", 0.1667, 0.6667, 0.2498], ["H", 0.3333, 0.0, 0.2498], ["H", 0.1667, 0.1667, 0.2498], ["H", 0.3333, 0.5, 0.2498], ["H", 0.5, 0.8333, 0.2498], ["H", 0.5, 0.3333, 0.2498], ["H", 0.6667, 0.6667, 0.2498], ["H", 0.8333, 0.0, 0.2498], ["H", 0.6667, 0.1667, 0.2498], ["H", 0.8333, 0.5, 0.2498], ["H", 0.0, 0.8333, 0.2498], ["H", 0.0, 0.3333, 0.2498], ["Sc", 0.9107, 0.374, 0.6472], ["O", 0.8054, 0.2442, 0.7277], ["O", 0.3315, 0.3301, 0.9283], ["O", 0.7419, 0.1553, 0.7742], ["Sc", 0.6486, 0.0481, 0.6457], ["O", 0.3526, 0.1362, 0.6698], ["O", 0.1715, 0.5244, 0.9243], ["O", 0.8472, 0.1779, 0.9663], ["O", 0.9716, 0.2154, 0.9238], ["O", 0.5632, 0.0854, 0.8582], ["Sc", 0.1228, 0.8437, 0.7425], ["B", 0.0571, 0.0168, 0.6429], ["O", 0.3944, 0.523, 0.8044], ["O", 0.501, 0.0043, 0.9072], ["Sc", 0.3459, 0.9794, 0.9351], ["O", 0.856, 0.1607, 0.8154], ["B", 0.894, 0.9203, 0.7219], ["O", 0.1904, 0.3654, 0.6155], ["B", 0.2168, 0.4992, 0.6275], ["O", 0.5063, 0.0164, 0.9646], ["O", 0.4897, 0.001, 0.6169], ["O", 0.9094, 0.0407, 0.7364], ["O", 0.2331, 0.5022, 0.7369], ["B", 0.5748, 0.2915, 0.9022], ["O", 0.076, 0.908, 0.6535], ["B", 0.5969, 0.6622, 0.9519], ["O", 0.6772, 0.3428, 0.6177], ["O", 0.6655, 0.8482, 0.6168], ["O", 0.1665, 0.1719, 0.7434], ["O", 0.682, 0.327, 0.9658], ["Sc", 0.3077, 0.9739, 0.6423], ["O", 0.0009, 0.2076, 0.7734], ["B", 0.3195, 0.9532, 0.7979], ["O", 0.5207, 0.4169, 0.6728], ["Sc", 0.1977, 0.3698, 0.9069], ["Sc", 0.3325, 0.2975, 0.6461], ["O", 0.1131, 0.2993, 0.9661], ["O", 0.2867, 0.3504, 0.6889], ["O", 0.648, 0.6371, 0.7684], ["B", 0.0307, 0.1425, 0.7511], ["O", 0.2402, 0.9722, 0.7764], ["O", 0.4891, 0.4683, 0.6172], ["O", 0.1807, 0.6963, 0.7392], ["B", 0.9822, 0.2304, 0.9524], ["O", 0.387, 0.7012, 0.7632], ["O", 0.3093, 0.6304, 0.6154], ["Sc", 0.4313, 0.1696, 0.8468], ["O", 0.844, 0.8409, 0.9106], ["O", 0.716, 0.2048, 0.6789], ["O", 0.6742, 0.6927, 0.6545], ["B", 0.8751, 0.1765, 0.7875], ["O", 0.8472, 0.6798, 0.9652], ["B", 0.6856, 0.815, 0.6439], ["O", 0.1708, 0.9674, 0.913], ["O", 0.5752, 0.8638, 0.8155], ["Sc", 0.9904, 0.8432, 0.9422], ["O", 0.9959, 0.9963, 0.9651], ["Sc", 0.6387, 0.0609, 0.8185], ["Sc", 0.1941, 0.4737, 0.6944], ["B", 0.4419, 0.3998, 0.6993], ["O", 0.1765, 0.8254, 0.6129], ["O", 0.6727, 0.6836, 0.8754], ["O", 0.3197, 0.1489, 0.616], ["O", 0.0158, 0.916, 0.7138], ["Sc", 0.4958, 0.4957, 0.8652], ["O", 0.413, 0.3484, 0.7784], ["B", 0.1686, 0.5616, 0.9511], ["O", 0.9658, 0.3382, 0.6892], ["O", 0.1007, 0.1216, 0.8883], ["O", 0.4501, 0.3599, 0.829], ["O", 0.5217, 0.5332, 0.9663], ["B", 0.7072, 0.7251, 0.9024], ["O", 0.6928, 0.9102, 0.6646], ["B", 0.8285, 0.2609, 0.6993], ["O", 0.3816, 0.7006, 0.6878], ["Sc", 0.4846, 0.1309, 0.7002], ["O", 0.4432, 0.0832, 0.8068], ["O", 0.0363, 0.512, 0.9657], ["O", 0.9927, 0.0047, 0.6168], ["Sc", 0.5946, 0.719, 0.6927], ["O", 0.3331, 0.1649, 0.9643], ["B", 0.1757, 0.0469, 0.8887], ["O", 0.8446, 0.6658, 0.6161], ["B", 0.6997, 0.1823, 0.7481], ["O", 0.6065, 0.6496, 0.9233], ["B", 0.3786, 0.2507, 0.9397], ["O", 0.4333, 0.2841, 0.7172], ["O", 0.4567, 0.9496, 0.6737], ["O", 0.2926, 0.0115, 0.7213], ["B", 0.4165, 0.4069, 0.8049], ["O", 0.4731, 0.2146, 0.9251], ["Sc", 0.6773, 0.1856, 0.9401], ["O", 0.3134, 0.4667, 0.8743], ["O", 0.9158, 0.7395, 0.7619], ["B", 0.3485, 0.7997, 0.6766], ["B", 0.7815, 0.6909, 0.7642], ["O", 0.8638, 0.5208, 0.6615], ["O", 0.0056, 0.5153, 0.6149], ["B", 0.5917, 0.0396, 0.884], ["Sc", 0.3901, 0.7155, 0.8064], ["O", 0.1539, 0.4828, 0.653], ["O", 0.5254, 0.3291, 0.8792], ["O", 0.2175, 0.7701, 0.6664], ["O", 0.7038, 0.3036, 0.9057], ["O", 0.5622, 0.1531, 0.7433], ["Sc", 0.3706, 0.1683, 0.7562], ["O", 0.2838, 0.8226, 0.8082], ["O", 0.3004, 0.6508, 0.9652], ["O", 0.6493, 0.7963, 0.9649], ["O", 0.8239, 0.1796, 0.6193], ["O", 0.7155, 0.0329, 0.8866], ["Sc", 0.0205, 0.699, 0.6422], ["Sc", 0.4295, 0.5282, 0.7567], ["Sc", 0.1906, 0.1129, 0.6997], ["O", 0.4941, 0.5336, 0.7153], ["O", 0.2554, 0.0506, 0.866], ["O", 0.1098, 0.14, 0.6588], ["Sc", 0.679, 0.5042, 0.6426], ["B", 0.2619, 0.6378, 0.7464], ["O", 0.7584, 0.8118, 0.7171], ["Sc", 0.8927, 0.0397, 0.8977], ["O", 0.1732, 0.8478, 0.9639]]}, "definitions": "The barrier for holes is the channel's valence edge less the insulator's, and that for electrons is the insulator's conduction edge less the channel's. By our own rule, the glass's valence edge passes over one filled level for every 20 anions, which in oxides usually puts it 0.2 to 0.7 eV under the highest, and with nitrogen can put it further. Its conduction edge passes over up to as many empty levels that are spread over fewer than ten atoms.", "run_times": ["r²SCAN and HSE06 on the channel's crystal (8 atoms): 8 s on 16 vCPUs (Intel Xeon).", "melt, quench and vibrations of the glass with PET-MAD, 6 runs (120 atoms): 2,685 to 4,186 s each on 4 vCPUs (AMD EPYC).", "r²SCAN relaxation of the glass in the DFT code, 6 runs (120 atoms): 204 to 570 s each on 16 vCPUs (AMD EPYC, Intel Xeon).", "levels of the glass in the DFT code, once with HSE06 and twice with dielectric-dependent PBE0, 6 runs (120 atoms): 371 to 1,030 s each on 16 vCPUs (AMD EPYC, Intel Xeon).", "melt and quench of the insulator on the channel with PET-MAD, 10 runs (290 atoms): 714 to 3,155 s each on 16 vCPUs (AMD EPYC, Intel Xeon).", "r²SCAN relaxation of the stack in the DFT code, 10 runs (386 atoms): 198 to 707 s each on 16 vCPUs (AMD EPYC, Intel Xeon)."]}